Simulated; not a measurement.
{"formula": "Co3Al", "space_group": "Cmcm", "property": "plasma frequency and Fermi velocity", "method": {"name": "r²SCAN", "program": "The DFT code and BoltzTraP2 26.3.1", "known_error": "In our tests on 28 metals, its plasma frequencies missed the measured ones by 13% in the median and were mostly too high, most of all in the magnets Fe and FeSn, at 1.7 and 2.6 times the measured."}, "notes": ["BoltzTraP2 interpolated the bands from 2389 irreducible k-points. The sums over the Fermi surface are at 300 K, without spin–orbit coupling. The plasma frequency is Drude's, unscreened. All electrons are taken to have one mean free path λ, which isn't calculated. Correlations that make electrons heavier are left out.", "These are the figures of the magnetic order that is given, and can change much with that order.", "The remaining notes are on the crystal's structure and ground state.", "r²SCAN puts the magnetic metals Cr, Fe and Co too low in energy beside many of their compounds, so one that has been made can seem unstable, most of all where that element is among its competing phases.", "r²SCAN can give a metal moments that are too large, or that the real one lacks, and can choose the wrong order."], "values": {"plasma_frequency_eV": 5.9, "rms_fermi_velocity_1e5_m_per_s": 4.69, "resistivity_times_mean_free_path_1e-16_ohm_m2": 9.38, "lowest_plasma_frequency_eV": 5.54, "highest_plasma_frequency_eV": 6.08, "resistivity_times_mean_free_path_along_best_axis_1e-16_ohm_m2": 8.76, "resistivity_times_mean_free_path_along_worst_axis_1e-16_ohm_m2": 10.2, "spin_polarisation_of_current_percent": 76}, "structure": {"cell": {"a": 5.653, "b": 8.009, "c": 4.02}, "sites": [["Co", "4c", 0, 0.1286, 0.25], ["Co", "8g", 0.2434, 0.8774, 0.25], ["Al", "4c", 0, 0.6261, 0.25]], "relaxed_in": "r²SCAN", "starting_structure": "a calculated one from the Open Quantum Materials Database"}, "ground_state": {"method": "r²SCAN", "program": "dft", "energy_above_hull_meV_per_atom": 37, "magnetic_order": "ferromagnetic"}, "notes_on_the_results": {"notes": ["The plasma frequency is 6.08 eV along a, 6.07 along c and 5.54 along b, with a root mean square of 5.90.", "The resistivity times λ is 8.76 × 10⁻¹⁶ Ω m² along b, 9.25 along a and 10.2 along c, with a harmonic mean of 9.38.", "The mean plasma frequency is 5.53 eV for the majority spin and 2.06 eV for the minority spin, which add in squares. In these sums the two spins have 0.16 and 0.53 states per eV and atom, with root-mean-square velocities of 9.26 and 1.86 × 10⁵ m/s. With one relaxation time, the current's spin polarisation is 76%, in favour of the majority spin.", "The remaining notes are on the crystal's structure and ground state.", "The crystal's relaxation began in space group P6_3/mmc with 8 atoms in the primitive cell, and didn't keep that symmetry."]}, "run_times": {"this_property": ["r²SCAN single point with band energies, 12 runs (8 atoms, 864 k-points, spin-polarised): from 12 s (bands at 144 k-points) to 40 s (bands at 478 k-points) on 16 vCPUs, summing to 3.8 min.", "BoltzTraP2, band interpolation and Boltzmann transport, 4 runs (8 atoms, 11 bands): from 28 s (347 irreducible k-points) to 51 s (2,389 irreducible k-points) on 4 vCPUs (Intel Xeon), summing to 2.3 min.", "Together these used 70 vCPU-minutes."]}}